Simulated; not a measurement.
{"material": "amorphous Hf₆₅Zr₃₅ oxide", "nominal_atomic_percent": {"Hf": 21.67, "O": 66.67, "Zr": 11.67}, "how_its_cells_were_made": "The learned potential PET-MAD-S 1.6 cooled 6 melts of about 102 atoms (starting temperature 4300 to 4500 K) at 96 to 290 K/ps, with its pressure corrected to DFT's, to 45% of their starting temperature, and then to 300 K in a few ps. VASP, in r²SCAN+rVV10 without spin, then relaxed each glass's atoms and volume at 0 K. Springs kept the hot anions from pairing. So fast a quench leaves more disorder than a real glass has, and the composition may really crystallise or unmix.", "cell": "Number 1 of 6. One cell's values scatter about the glass's.", "atoms_in_the_cell": {"Hf": 22, "O": 68, "Zr": 12}, "structure": {"method": "A learned potential's quench, last relaxed in r²SCAN+rVV10 by our DFT code.", "cubic_cell_side_angstrom": 10.77, "positions_angstrom": {"Hf": [[8.67, 10.28, 7.89], [9.99, 0.37, 3.61], [4.26, 1.25, 1.95], [1.17, 2.92, 0.97], [6.12, 8.24, 7.28], [10.01, 4.28, 9.46], [6.35, 0.65, 5.27], [7.16, 6.15, 2.76], [6.28, 9.57, 2.02], [4.52, 4.76, 1.02], [4.51, 3.71, 4.32], [1.06, 8.51, 5.98], [6.41, 2.21, 9.21], [3.23, 10.71, 4.57], [4.19, 7.34, 4.02], [8.24, 8.63, 4.76], [3.83, 7.97, 0.48], [1.59, 5.7, 2.83], [9.36, 6.85, 7.87], [8.69, 0.5, 0.24], [0.47, 1.29, 8.83], [3.45, 10.47, 8.68]], "O": [[2.74, 1.61, 0.54], [1.17, 8.64, 0.57], [4.36, 8.52, 2.4], [4.79, 6.27, 10.32], [5.07, 3.46, 10.17], [10.48, 9.94, 2.06], [0.14, 5.49, 8.17], [9.48, 2.62, 8.63], [7.99, 7.08, 6.3], [2.54, 7.4, 9.61], [2.76, 4.15, 0.22], [1.55, 10.52, 9.67], [8.83, 4.52, 6.46], [5.23, 0.04, 3.54], [4.61, 0.07, 6.12], [1.32, 0.53, 4.91], [2.54, 6.24, 4.45], [2.72, 3.76, 5.35], [4.85, 3.16, 2.25], [7.83, 2.49, 10.65], [7.48, 0.37, 9.28], [8.77, 1.5, 2.13], [0.56, 3.15, 6.54], [6.63, 8.07, 3.47], [2.36, 1.48, 8.14], [4.55, 8.71, 8.35], [8.14, 6.95, 1.01], [10.73, 1.3, 0.17], [7.71, 8.15, 8.72], [0.71, 1.59, 2.56], [0.39, 4.66, 4.41], [2.63, 8.78, 4.7], [1.95, 9.46, 7.5], [7.77, 1.17, 6.69], [3.09, 6.35, 1.65], [8.15, 9.59, 1.18], [3.01, 4.62, 8.04], [10.11, 7.44, 9.92], [1.96, 3.78, 2.64], [5.08, 5.62, 3.09], [2.84, 10.6, 2.5], [5.12, 7.72, 5.69], [8.75, 4.74, 2.9], [8.36, 5.5, 9.17], [4.87, 4.98, 5.83], [10.24, 8.65, 7.56], [8.94, 7.19, 3.59], [6.7, 4.93, 1.08], [0.11, 6.67, 2.1], [5.9, 8.29, 0.43], [10.21, 0.62, 7.22], [3.4, 1.91, 3.91], [4.68, 1.28, 8.9], [5.86, 6.34, 8.03], [9.82, 10.22, 9.61], [9.84, 2.13, 4.61], [7.9, 10.5, 3.96], [6.65, 3.41, 7.72], [7.21, 5.33, 4.61], [2.25, 6.95, 6.95], [10.12, 3.99, 0.72], [5.9, 0.55, 1.07], [10.68, 6.71, 5.91], [1.05, 3.17, 9.58], [7.29, 9.6, 6.38], [3.61, 9.87, 10.66], [10.14, 9.38, 4.87], [6.01, 2.55, 4.89]], "Zr": [[6.91, 6.75, 10.2], [8.33, 3.36, 1.59], [1.46, 5.06, 6.36], [9.9, 8.05, 1.16], [3.22, 3.01, 9.28], [9.34, 5.53, 4.73], [1.3, 2.58, 4.44], [6.66, 5.03, 6.58], [9.32, 2.51, 6.52], [1.46, 10.6, 1.06], [0.89, 8.6, 9.27], [3.7, 6.5, 8.26]]}}, "density": {"method": "The volume that VASP's r²SCAN+rVV10 gave after the learned potential's quench.", "known_error": "It was 4% from the measured density (root mean square) in 45 oxide glasses and dense films.", "g_per_cm3": 8.12}, "thermal_conductivity": {"method": "Calculated by the harmonic theory of Allen and Feldman, in r²SCAN+rVV10 without spin, by our plane-wave PAW DFT code. That relaxed the cell's atoms again at its volume, to 0.003 eV/Å, and found its force constants by perturbation theory, at 500 eV and Γ. They were interpolated to 4×4×4 wavevectors, with the long-ranged forces of the Born charges. A mode's diffusivity sums its couplings to the others by the heat flux, and we gave that sum's delta function a Gaussian's standard deviation of 1.1 meV, which is four spacings of the lower half of the modes. The modes have Bose–Einstein statistics, and the structure is frozen at every temperature. Anharmonicity, the long free paths of sound waves, any electrons' heat and a film's interfaces are left out.", "known_error": "It usually reads low, and it failed its check on films. For about 55 bulk oxide glasses at room temperature, it gave a median 0.8 of the measured value, and 0.65 to 1.1 for eight in ten. About a quarter of those were measured as diffusivities, which we multiplied by our own heat capacities. For 19 oxide and nitride films the median was 0.8 too, but that range was 0.5 to 1.6, and it predicted the changes between one laboratory's films no better than assuming none. In–Zn and In–Ga–Zn oxides read 0.45 to 0.75, and no oxide of Hf or Zr could be checked. Other temperatures are nearly unchecked, and the cold values can be much lower still, as Si₃N₄'s was at 100 K.", "cautions": ["Some of these results are doubtful; see the notes after them."], "at_300_k_w_per_m_k": 0.903, "along_x_y_and_z_at_300_k_w_per_m_k": [0.908, 0.94, 0.861], "by_temperature_w_per_m_k": {"100 K": 0.439, "150 K": 0.611, "200 K": 0.741, "250 K": 0.836, "300 K": 0.903, "400 K": 0.988, "500 K": 1.03, "600 K": 1.06}, "notes_on_the_results": {"cautions": ["In this cell, some interpolated modes away from Γ are imaginary, and are left out."]}}, "dielectric_response": {"method": "Perturbation theory in r²SCAN+rVV10 by our DFT code, on a shifted 2×2×2 mesh, with the ions' part from the harmonic modes at Γ. One soft mode can dominate that part in a cell.", "known_error": "These weren't themselves checked against measurements. In 356 oxide cells both constants were a median 2% above those of a method in VASP, whose static constant erred by about 25% against measured oxides. That one was 1.6 to 1.8 times too high for five of nine films with much La or Zr, and only 0.4 to 0.6 of the four highest measured constants, those of Nb₂O₅, SrTa₂O₆, LaLuO₃ and a bismuth borate.", "electronic_dielectric_constant": 4.55, "static_dielectric_constant": 24.8, "mean_born_charges_e": {"Hf": 4.99, "O": -2.52, "Zr": 5.12}}, "notes_on_the_results": {"remarks": ["1 of the 6 melts showed Bragg peaks at first, and ended amorphous only when cooled again, faster."]}, "run_times": ["r²SCAN+rVV10 relaxation, perturbation theory with a field and Allen–Feldman sums in our DFT code (102 atoms): 898 s on 16 vCPUs (AMD EPYC)."]}